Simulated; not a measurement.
{"formula": "LaRhPb", "space_group": "P-62m", "property": "Bader charges", "method": {"name": "r²SCAN, with Bader's analysis of the density", "program": "our DFT code", "known_error": "In our tests on over 100 crystals, our DFT code's and VASP's mean charges of an element differed by 0.01 e in the median, and by about 0.3 e at most, in perchlorates, where our DFT code's match a calculation with all the electrons."}, "notes": ["Sites are numbered by element in the order of the structure's list, and are given only where an element's atoms differ by 0.05 e or more.", "A Bader charge is not an oxidation state: in a salt it's usually smaller, and in an alloy it also counts how the atoms share the space.", "Our own script averages the atoms' charges, and gives any maximum of the density on a bond between two like atoms of a non-metal or metalloid to those atoms.", "Electrons between the atoms, as in an electride, count as an atom's unless the density has a maximum there.", "The values leave out spin–orbit coupling."], "structure": {"cell": {"a": 7.698, "c": 4.21}, "sites": [["La", "3f", 0.4124, 0, 0], ["Rh", "1a", 0, 0, 0], ["Rh", "2d", "1/3", "2/3", 0.5], ["Pb", "3g", 0.7479, 0, 0.5]], "relaxed_in": "r²SCAN", "starting_structure": "a calculated one from the Open Quantum Materials Database"}, "values": {"mean_charges_e": {"La": 1.41, "Rh": -1.11, "Pb": -0.31}, "charges_of_unlike_sites_e": {"Rh1": -0.86, "Rh2": -1.23}, "mean_basin_volumes_Å3": {"La": 22.2, "Rh": 23.8, "Pb": 26.0}}, "ground_state": {"method": "r²SCAN", "program": "our DFT code", "energy_above_hull_meV_per_atom": 0, "magnetic_order": "none"}, "run_times": {"this_property": ["Our DFT code, r²SCAN single point with Bader charges (9 atoms, 588 k-points): 86 s on 4 vCPUs (Intel Xeon)."]}}